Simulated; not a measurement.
{"formula": "Gd2Ge2O7", "space_group": "Fd-3m", "property": "lattice thermal conductivity", "of": {"temperature_K": 300}, "method": {"name": "the phonons' Boltzmann equation with three-phonon, four-phonon and isotope scattering but none by spins, and wave-like tunnelling between branches, on forces from r²SCAN", "program": "The DFT code, phono3py 4.13 and FourPhonon 1.3, with our own scripts for the force constants", "known_error": "In our test of r²SCAN near 300 K on 44 crystals that are bonded in three dimensions, it lay typically 13% above single crystals' measured values and 50% above polycrystals', and one in ten was off by a factor of 2. None of those was a metal or a magnet, or held hydrogen."}, "notes": ["The crystal is taken as perfectly ordered, and any mixing of its elements on one kind of site, as in a solid solution, would usually lower the conductivity, and greatly if their masses differ widely.", "The conductivity is a mean over directions, for the perfect lattice as it is at 0 K, whether or not that survives to this temperature.", "The force constants were fitted to the forces in 32 randomly displaced supercells, with Born charges found by perturbation theory with PBEsol, on the crystal as relaxed in that.", "The strongest bonds set the cubic forces' share, which says little of a loosely held atom.", "The carriers' medians are weighted by the heat that each mode carries, and that of the free path needn't be the product of the other two. These medians follow whichever modes still carry the heat, so more scattering can raise them.", "Branches are counted from the lowest at each wavevector.", "The phonons' mesh has 343 wavevectors, and a listed mode's share of the heat is that of all its equivalent wavevectors together. The modes nearest Γ also stand for the longer waves that the mesh misses, so their shares, and those of the lowest frequencies, depend on the mesh.", "Tunnelling between branches is in the conductivity, and is left out of the shares of the heat and of the medians.", "The heat capacity and the diffusivity too are the vibrations' alone.", "Wavevectors q are in the reciprocal axes of the conventional cell.", "The remaining notes are on the crystal's structure and ground state.", "The gap in r²SCAN is typically 20 to 30% too narrow, by our tests.", "r²SCAN can choose the wrong magnetic order, or give one to a crystal that really has none."], "caution": "The crystal's structure or ground state is in some doubt; see the notes after the results.", "structure": {"origin_choice": 2, "cell": {"a": 10.005}, "sites": [["Gd", "16c", 0, 0, 0], ["Ge", "16d", 0.5, 0.5, 0.5], ["O", "8a", 0.125, 0.125, 0.125], ["O", "48f", 0.4252, 0.125, 0.125]], "relaxed_in": "r²SCAN", "starting_structure": "a guess, made by putting other elements into another crystal's structure, and relaxing or resizing it with learned potentials"}, "values": {"conductivity_W_per_m_K": 5.9, "isotopically_pure_conductivity_W_per_m_K": 6.0, "conductivity_in_100_nm_grains_W_per_m_K": 3.9, "frequency_below_which_heat_is_carried_in_100_nm_grains_cm-1": {"50%": 92, "90%": 265}, "percent_of_heat_by_the_lowest_three_branches_in_100_nm_grains": 37, "lattice_thermal_diffusivity_mm2_per_s": 2.2, "isochoric_heat_capacity_MJ_per_m3_K": 2.75, "heat_carriers": {"median_free_path_nm": 56, "median_speed_km_per_s": 3.5, "median_lifetime_ps": 11, "percent_of_heat_capacity_that_carries_half_the_heat": 0.45}, "frequency_below_which_heat_is_carried_cm-1": {"50%": 64, "90%": 233}, "percent_of_heat_by_frequency_cm-1": {"0 to 50": 26, "50 to 100": 46, "100 to 150": 7, "150 to 200": 6, "200 to 250": 7, "250 to 300": 2, "300 to 350": 1, "over 350": 4}, "percent_of_heat_by_branch": {"1": 20, "2": 18, "3": 10, "4": 1, "5": 1, "6": 23, "7 to 66": 26}, "modes_that_carry_the_most_heat": [{"branch": 6, "at": "q = (2/7, 0, 0)", "equivalent_wavevectors": 6, "frequency_cm-1": 64, "speed_km_per_s": 6.3, "lifetime_ps": 24, "percent_of_heat": 8.8}, {"branch": 1, "at": "q = (1/7, 1/7, 1/7)", "equivalent_wavevectors": 8, "frequency_cm-1": 32, "speed_km_per_s": 3.6, "lifetime_ps": 49, "percent_of_heat": 8.1}, {"branch": 2, "at": "q = (1/7, 1/7, 1/7)", "equivalent_wavevectors": 8, "frequency_cm-1": 32, "speed_km_per_s": 3.6, "lifetime_ps": 49, "percent_of_heat": 8.1}, {"branch": 6, "at": "q = (3/7, 1/7, 1/7)", "equivalent_wavevectors": 24, "frequency_cm-1": 100, "speed_km_per_s": 4.9, "lifetime_ps": 12, "percent_of_heat": 7.6}, {"branch": 3, "at": "q = (1/7, 1/7, 1/7)", "equivalent_wavevectors": 8, "frequency_cm-1": 56, "speed_km_per_s": 6.5, "lifetime_ps": 13, "percent_of_heat": 7.4}, {"branch": 1, "at": "q = (2/7, 2/7, 0)", "equivalent_wavevectors": 12, "frequency_cm-1": 49, "speed_km_per_s": 3.0, "lifetime_ps": 47, "percent_of_heat": 6.4}, {"branch": 6, "at": "q = (2/7, 2/7, 0)", "equivalent_wavevectors": 12, "frequency_cm-1": 88, "speed_km_per_s": 5.6, "lifetime_ps": 10, "percent_of_heat": 4.7}, {"branch": 2, "at": "q = (3/7, 1/7, 1/7)", "equivalent_wavevectors": 24, "frequency_cm-1": 57, "speed_km_per_s": 3.0, "lifetime_ps": 14, "percent_of_heat": 3.3}], "heat_capacity_weighted_anharmonic_linewidth_percent_of_frequency": 2.3, "cubic_forces_at_classical_thermal_displacements_percent_of_harmonic": 12, "four_phonon_percent_of_heat_carrying_phonons_scattering": 12, "tunnelling_percent_of_conductivity": 10}, "ground_state": {"method": "r²SCAN", "program": "dft", "energy_above_hull_meV_per_atom": 10, "magnetic_order": "antiferromagnetic"}, "notes_on_the_results": {"notes": ["The forces are those of the antiferromagnetic state that was calculated, at 0 K. Its spins then have less symmetry than the crystal, so the fit averages the force constants over their domains, and misses the harmonic forces by 0.9%. Heat that the spins carry is left out, and so is their scattering of phonons. That scattering would lower the lattice's part, above all where the spins are disordered. In our test at 300 K, MnF₂, MnO and MnTe, and NiO and Fe₂O₃ with a U, came out at 0.7 to 1.4 times their measured conductivities, but Cr₂O₃ at 3.4 times.", "The conductivity would be 15% higher without four-phonon scattering, and unchanged in the relaxation-time approximation.", "Our own correction for the longest sound waves, which phono3py's mesh samples poorly, gives 17% of the conductivity.", "The grains' walls are taken to scatter every phonon. The conductivity in grains includes 0.58 W/(m K) of tunnelling, which was calculated again with the walls' scattering added to the modes' widths.", "Tunnelling isn't calculated again for the mean values without four-phonon scattering and with one isotope of each element, but is held at 0.58 W/(m K).", "By the fitted force constants, the lowest optical mode at Γ is 60 cm⁻¹, with 99% of its kinetic energy on Gd; and the lowest mode of the waves that double the cell, at L, is 61 cm⁻¹, moving the atoms mostly across the wavevector, with 100% of its kinetic energy on Gd. A mode can be low because its atoms are heavy, so these shares needn't show which atom is held most loosely.", "A separate calculation of its harmonic spectrum, by frozen waves, found no imaginary mode at its own wavevectors.", "The remaining notes are on the crystal's structure and ground state.", "The crystal lies 10 meV per atom above another structure of this formula, one from OQMD in space group P4_12_12."]}, "run_times": {"this_property": ["Drawing of randomly displaced supercells: 2 s on 4 vCPUs (AMD EPYC).", "r²SCAN single point, 36 runs (spin-polarised): from 12 s (88 atoms, 2 k-points) to 1.8 min (110 atoms, 9 k-points) on 16 vCPUs (AMD EPYC), summing to 18 min.", "PBEsol single point (22 atoms, 4×4×4 k-mesh, spin-polarised): 20 s on 4 vCPUs (AMD EPYC).", "PBEsol single point (22 atoms, 6×6×6 k-mesh, spin-polarised): 13 s on 16 vCPUs (AMD EPYC).", "PBEsol relaxation (22 atoms, 4×4×4 k-mesh, spin-polarised, 5 steps): 15 s on 16 vCPUs (AMD EPYC).", "PBEsol single point with band energies, 3 runs (22 atoms, 6×6×6 k-mesh, spin-polarised): from 19 s (bands at 15 k-points) to 28 s (bands at 53 k-points) on 16 vCPUs (AMD EPYC), summing to 67 s.", "PBEsol DFPT permittivity and Born charges with their ground state (22 atoms, 4×4×4 k-mesh, further k-points of its own for the field's response, spin-polarised): 61 s on 16 vCPUs (AMD EPYC).", "phono3py and FourPhonon, phonon Boltzmann transport with three-phonon scattering and randomly sampled four-phonon processes, after a fit of force constants to given forces (22 atoms, 343 three-phonon q-points): 90 s on 16 vCPUs (AMD EPYC).", "Together these used 6.0 vCPU-hours."]}}